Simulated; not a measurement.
{"formula": "Ca2PtSi2", "space_group": "C2/m", "property": "optical response and colour of a metal", "method": {"name": "r²SCAN", "program": "dft", "known_error": "In our tests on 21 metals, its reflectance near 633 nm missed the measured one by 4 percentage points in the median, but by 19 to 28 in copper, TiN and AuAl₂, and in an earlier test by 38 in VN."}, "notes": ["The spectrum is that of independent particles, without local fields or spin–orbit coupling. The free electrons' damping isn't calculated, but taken as 0.1 eV. The transitions between bands are smeared by 0.1 eV, and their lifetimes, which would smooth peaks and dips, are left out.", "A reflectance is a flat surface's at normal incidence, and the colour is that of its mirror reflection in daylight. They and ε are means over polarisations. The film is free-standing and has that mean ε, and the sunlight is AM1.5G. The sphere is far smaller than the wavelength, and a value for a range is a mean over photon energy.", "The lowest plasmon is taken as the first energy at which ε₁ rises through zero with an ε₂ under 2, or under 5 if that zero is sharp. The strongest peak of energy loss can lie far higher. Over 8 eV ε₁ often grazes zero, so the plasmon can be many eV wide, and another zero could have counted. Its energy hasn't been tested against measurement."], "caution": "The crystal's structure or ground state is in some doubt; see the notes after the results.", "structure": {"cell": {"a": 11.377, "b": 4.312, "c": 8.922, "beta": 107.79}, "sites": [["Ca", "4i", 0.1064, 0, 0.3934], ["Ca", "4i", 0.1403, 0, 0.9984], ["Pt", "4i", 0.2337, 0, 0.7352], ["Si", "4i", 0.3721, 0, 0.2857], ["Si", "4i", 0.4601, 0, 0.8487]], "relaxed_in": "r²SCAN", "starting_structure": "a calculated one from the Alexandria database"}, "values": {"unscreened_plasma_energy_of_free_electrons_eV": 3.25, "least_unscreened_plasma_energy_over_polarisations_eV": 1.87, "polarisation_of_plasmon_and_onset": "in the direction in which the crystal conducts best", "lowest_plasmon_eV": 14.28, "interband_onset_eV": null, "reflectance_percent": {"450 nm": 36, "550 nm": 46, "633 nm": 50, "650 nm": 50}, "permittivity_at_633_nm": {"ε1": -0.65, "ε2": 14}, "interband_ε2": {"0.5 eV": 44, "0.75 eV": 38, "1 eV": 29, "1.25 eV": 22, "1.5 eV": 15, "2 eV": 14, "3 eV": 9.0, "5 eV": 6.4}, "plasmonic_quality_−ε1/ε2_at_633_nm": 0.04, "colour_CIELAB": {"L*": 74, "a*": 0, "b*": 11, "C*": 11}, "sunlight_absorbed_by_an_opaque_piece_percent": 48, "daylight_through_a_10_nm_film_percent": 37, "width_of_hyperbolic_range_eV": 0.0, "absorption_of_a_small_sphere_in_water_um2_per_um3": {"400 to 700 nm": 22, "700 to 1350 nm": 7.3}, "mean_interband_ε2_from_800_to_2500_nm": 29}, "ground_state": {"method": "r²SCAN", "program": "dft", "energy_above_hull_meV_per_atom": 100, "magnetic_order": "none"}, "notes_on_the_results": {"notes": ["The free electrons' plasma energy is 3.25 eV (4.0 along b, 3.5 at 10° from a and 1.9 nearly perpendicular to the ab plane). The plasmon is given for light polarised in the direction in which the crystal conducts best. That polarisation's ε₁ first rises through zero at 2.48 eV, but with an ε₂ of 7.3 that is too damped to count as a plasmon. The lowest zero that is sharp, or has little loss, is the plasmon at 14.28 eV.", "For light polarised in the direction in which the crystal conducts best, the ε₂ of the transitions between bands is already over 1 at 0.3 eV, the lowest energy that is looked at, so no onset is given. A clear window, in which it stays under 1 just above the plasmon, is looked for only where the plasmon lies under 5 eV.", "At 633 nm, by axis, ε is −4.2 + 15i at 4° from a, −1.6 + 11i along b and 3.8 + 17i nearly perpendicular to the ab plane. Depending on the polarisation, the reflectance runs from 47 to 55%, a contrast of 8 points.", "The absorption of a small sphere of it in water has no strong, clear peak between 0.5 and 5 eV, but rises to 71 μm² per μm³ by 5 eV. The sphere's plasmon needs ε₁ near −3.5 and a small ε₂.", "From 0.3 eV, the lowest energy that is looked at, to 2.17 eV, ε₁ is negative for one polarisation and positive for another, and that is the widest of several such stretches. But to count as hyperbolic it has to be larger in size than ε₂ in both, and no such range is 0.05 eV wide. Within that stretch it comes nearest at 1.57 eV, where ε is −6.2 + 16i along a and 4.5 + 12i perpendicular to the ab plane.", "The remaining notes are on the crystal's structure and ground state.", "Another structure of this formula, one from OQMD in space group C2/m too but with its atoms arranged differently, lies 66 meV per atom below the crystal."]}, "run_times": {"this_property": ["r²SCAN single point with independent-particle optics (10 atoms, 300 k-points, 137 bands, k·p interpolation between the k-points): 58 s on 16 vCPUs (Intel Xeon)."]}}